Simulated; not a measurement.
{"formula": "Al8SbAs7", "space_group": "F-43m", "property": "point defect", "of": {"defect": "C on As's site", "site": ["As", "24g", 0.5004, 0.25, 0.25]}, "method": {"name": "HSE06 supercell at one k-point, with the atoms relaxed from where r²SCAN left them after a search in PBEsol, and corrected for its size, with r²SCAN's changes of energy in a larger supercell of 128 atoms", "program": "VASP 6.6.1, with our DFT code for the band gap and the permittivities, and pydefect 0.10.1 for the correction", "known_error": "Only two deep acceptors' levels were checked, which were 0.06 and 0.13 eV deeper than measured; those tests had no larger supercell and no relaxation in the hybrid."}, "notes": ["Only the nearest neighbours are listed, so longer bonds may be left out. An element's sites are numbered in the order in which the structure lists them.", "A shallow level's depth isn't the hybrid's own, since the model takes its mass and permittivity from the study in r²SCAN.", "The remaining notes are on the crystal's structure and ground state.", "The gap in r²SCAN is typically 20 to 30% too narrow, by our tests.", "With spin–orbit coupling a gap in r²SCAN is usually too narrow, so it needn't be nearer the real one than the gap without."], "caution": "Some of these results are doubtful; see the notes after them.", "structure": {"cell": {"a": 11.485}, "sites": [["Al", "16e", 0.13, 0.13, 0.13], ["Al", "16e", 0.6246, 0.6246, 0.6246], ["Sb", "4a", 0, 0, 0], ["As", "4b", 0.5, 0.5, 0.5], ["As", "24g", 0.5004, 0.25, 0.25]], "relaxed_in": "r²SCAN", "starting_structure": "an ordered model of a disordered alloy, made by putting other elements into a structure from the Materials Project or the Crystallography Open Database and relaxing it with the learned potential PET-OMat"}, "values": {"host_band_gap_eV": 1.69, "stable_charges": [0, -1], "transition_levels": [{"charges": "0/-1", "above_valence_band_eV": 0.08, "below_conduction_band_eV": 1.61, "kind": "shallow acceptor"}]}, "ground_state": {"method": "r²SCAN", "program": "our DFT code", "energy_above_hull_meV_per_atom": 20, "magnetic_order": "none"}, "notes_on_the_results": {"notes": ["Charges from +1 to −1 were calculated, in a supercell of 64 atoms whose images lie 11.5 Å apart. There, at one mean-value k-point, away from Γ, VASP relaxed 21 defect structures with PBEsol, and then, with r²SCAN, the best at each charge that the defect held. A relaxation stops, often at its first step in the second functional, once it is predicted to gain under 4 meV more in the first or 8 meV in the second, and that gain is counted. One that runs out of steps may have up to 50 meV left. The size correction (after Kumagai and Oba) uses a static permittivity of 10.5. Each of two sites of As had its own search through the charges. The numbers here are for the site As2, on which the defect costs least in r²SCAN, to within 0.05 eV, at a charge of −1.", "VASP then relaxed the perfect cell and three of the defect's structures in HSE06, on the same lattice. The perfect cell's atoms moved by up to 0.01 Å, which gained 0.01 eV, and the defect's structures were given the same moves beforehand. The valence-band top is the perfect cell's highest level, moved by r²SCAN's step from its k-point to the true top. The gap of 1.69 eV is HSE06's by our DFT code on r²SCAN's structure, plus the 0.04 eV by which relaxing widened it at the cell's k-point. These values leave out spin–orbit coupling, which narrows the ground state's gap by 0.12 eV.", "With r²SCAN, VASP also relaxed the states that are stable or nearly so in a larger supercell, of 128 atoms whose images lie 16.2 Å apart, and corrected them likewise. That changed their energies by −0.08 eV at −1. HSE06 wasn't run in that cell, and its energies at those charges are given the same changes.", "As the Fermi level rises through the gap, the defect's charge goes from 0 to −1. (0/−1) is shallow: no deeper state of its hole was found, and a hydrogen-like model with a calculated band mass of 0.64 free-electron masses binds it by roughly 0.079 eV. No positive state was found to be stable in the gap.", "Counting from the valence-band top, the study from r²SCAN's energies, in HSE06's gap of 1.65 eV on r²SCAN's structure, has (0/−1) shallow, about 0.079 eV from the valence-band top by a hydrogen-like model.", "At a charge of −1, it has 4 Al at 2.03 Å, where As had 4 Al at 2.46 to 2.49 Å.", "In HSE06 some of the charge is in a band at a charge of 0, so that state is left out.", "The defect's own relaxation in HSE06 gained 0.02 eV at +1 and 0.01 eV at −1.", "The levels on the other site are only for information, and are from r²SCAN's energies in the first supercell, counted from HSE06's valence-band top. On As1 it costs 0.11 eV more in mid-gap, and has (0/−1) shallow, about 0.079 eV from the valence-band top by a hydrogen-like model.", "These further numbers aren't settled. A state at a charge of 0 isn't counted, since some of the charge is in a band. If it is counted, then by HSE06's own states, at +1, 0 and −1, (0/−1) lies 0.15 eV above the valence-band top. The energy of so spread a hole depends on the cell. At its one k-point, the perfect crystal's highest filled level lies 0.14 eV below the valence-band top, and the hole gains up to 0.09 eV by exchange with itself."]}, "run_times": {"this_property": ["Our DFT code, r²SCAN single point (16 atoms, 3×3×3 k-mesh): 7 s on 4 vCPUs (AMD EPYC).", "Our DFT code, HSE06 single point (16 atoms, 4×4×4 k-mesh): 30 s on 16 vCPUs (AMD EPYC).", "Our DFT code, r²SCAN single point with band energies (16 atoms, 4×4×4 k-mesh, bands at 4 k-points): 11 s on 4 vCPUs (AMD EPYC).", "Our DFT code, r²SCAN DFPT Γ-point phonons, permittivity and Born charges with their ground state (16 atoms, 4×4×4 k-mesh, 4×4×4 k-mesh for the density and further k-points of its own for the field's response): 36 s on 16 vCPUs (AMD EPYC).", "pydefect, finite-size charge corrections, 21 runs: 2 to 4 s each on 4 vCPUs (Intel Xeon), summing to 46 s.", "Its runs, timed or not, include those on the perfect crystal, and the semilocal search for the defect's structures."]}}